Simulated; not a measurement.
{"formula": "Ti2CS", "space_group": "P6_3/mmc", "property": "optical response and colour of a metal", "method": {"name": "r²SCAN", "program": "dft", "known_error": "In our tests on 21 metals, its reflectance near 633 nm missed the measured one by 4 percentage points in the median, but by 19 to 28 in copper, TiN and AuAl₂, and in an earlier test by 38 in VN."}, "notes": ["The spectrum is that of independent particles, without local fields or spin–orbit coupling. The free electrons' damping isn't calculated, but taken as 0.1 eV. The transitions between bands are smeared by 0.1 eV, and their lifetimes, which would smooth peaks and dips, are left out.", "A reflectance is a flat surface's at normal incidence, and the colour is that of its mirror reflection in daylight. They and ε are means over polarisations. The film is free-standing and has that mean ε, and the sunlight is AM1.5G. The sphere is far smaller than the wavelength, and a value for a range is a mean over photon energy. The dip is the lowest clear local minimum from 390 to 750 nm, and its place is only rough.", "The lowest plasmon is taken as the first energy at which ε₁ rises through zero with an ε₂ under 2, or under 5 if that zero is sharp. The strongest peak of energy loss can lie far higher. Over 8 eV ε₁ often grazes zero, so the plasmon can be many eV wide, and another zero could have counted. Its energy hasn't been tested against measurement."], "structure": {"cell": {"a": 3.203, "c": 11.222}, "sites": [["Ti", "4f", "1/3", "2/3", 0.599], ["C", "2a", 0, 0, 0], ["S", "2c", "1/3", "2/3", 0.25]], "relaxed_in": "r²SCAN", "starting_structure": "a measured one from the Crystallography Open Database"}, "values": {"unscreened_plasma_energy_of_free_electrons_eV": 2.73, "least_unscreened_plasma_energy_over_polarisations_eV": 2.44, "polarisation_of_plasmon_and_onset": "across c", "lowest_plasmon_eV": 9.48, "interband_onset_eV": null, "reflectance_percent": {"450 nm": 34, "550 nm": 45, "633 nm": 51, "650 nm": 51}, "permittivity_at_633_nm": {"ε1": 0.3, "ε2": 14}, "dip_in_reflectance": {"wavelength_nm": 440, "reflectance_percent": 33}, "interband_ε2": {"0.5 eV": 59, "0.75 eV": 49, "1 eV": 36, "1.25 eV": 28, "1.5 eV": 17, "2 eV": 14, "3 eV": 9.7, "5 eV": 13}, "colour_CIELAB": {"L*": 73, "a*": 2, "b*": 12, "C*": 12}, "sunlight_absorbed_by_an_opaque_piece_percent": 47, "daylight_through_a_10_nm_film_percent": 36, "width_of_hyperbolic_range_eV": 0.0, "absorption_of_a_small_sphere_in_water_um2_per_um3": {"400 to 700 nm": 19, "700 to 1350 nm": 6.4}, "mean_interband_ε2_from_800_to_2500_nm": 37}, "ground_state": {"method": "r²SCAN", "program": "dft", "energy_above_hull_meV_per_atom": 0, "magnetic_order": "none"}, "notes_on_the_results": {"notes": ["The free electrons' plasma energy is 2.73 eV (2.9 across c and 2.4 along c). The plasmon is given for light polarised across c, where the crystal conducts best. That polarisation's ε₁ first rises through zero at 2.41 eV, but with an ε₂ of 7.8 that is too damped to count as a plasmon. The lowest zero that is sharp, or has little loss, is the plasmon at 9.48 eV.", "Up to 8 eV, the mean ε₂ of the transitions between bands has a local peak of 13 at 5.1 eV. For light polarised across c, the ε₂ of the transitions between bands is already over 1 at 0.3 eV, the lowest energy that is looked at, so no onset is given. A clear window, in which it stays under 1 just above the plasmon, is looked for only where the plasmon lies under 5 eV.", "At 633 nm, by axis, ε is −3.3 + 12i across c and 7.6 + 18i along c. Depending on the polarisation, it reflects 52% across c and 47% along c, a contrast of 5 points.", "Between 0.5 and 5 eV, a small sphere of it in water absorbs with its most prominent peak at 2.52 eV, where its cross-section for each volume is 23 μm² per μm³ and ε is 0.80 + 7.1i for the polarisation that absorbs most. By 5 eV that cross-section has risen further, to 32. The sphere's plasmon needs ε₁ near −3.5 and a small ε₂.", "From 0.36 eV to 2.41 eV, ε₁ is negative for one polarisation and positive for another, and that is the widest of several such stretches. But to count as hyperbolic it has to be larger in size than ε₂ in both, and no such range is 0.05 eV wide. Within that stretch it comes nearest at 1.65 eV, where ε is −5.8 + 14i across c and 7.1 + 17i along c."]}, "run_times": {"this_property": ["r²SCAN single point with independent-particle optics (8 atoms, 784 k-points, 53 empty bands): 15 min on 4 vCPUs (Intel Xeon)."]}}